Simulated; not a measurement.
{"formula": "Mn2O3F", "space_group": "Cmcm", "property": "a calculation that gave no result", "of": {"calculation": "magnetocrystalline anisotropy", "settings": {"functional": "r2SCAN", "self-consistent": false}}, "method": {"name": "magnetocrystalline anisotropy, for the crystal as relaxed in r²SCAN+U (U = 1.7 eV on Mn)", "program": "dft"}, "notes": ["The remaining notes are on the crystal's structure and ground state.", "In our tests on oxides, the gap in r²SCAN with a U missed measured ones by 0.5 eV on average, and was about as often too wide as too narrow.", "r²SCAN+U can choose the wrong magnetic order, or give one to a crystal that really has none."], "caution": "The crystal's structure or ground state is in some doubt; see the notes after the results.", "structure": {"cell": {"a": 6.249, "b": 6.478, "c": 5.918}, "sites": [["Mn", "4a", 0, 0, 0], ["Mn", "4c", 0, 0.4762, 0.25], ["O", "4c", 0, 0.1882, 0.25], ["O", "8e", 0.3081, 0, 0], ["F", "4c", 0, 0.7751, 0.25]], "relaxed_in": "r²SCAN+U (U = 1.7 eV on Mn)", "starting_structure": "a calculated one from the Materials Project"}, "ground_state": {"method": "r²SCAN+U", "program": "dft", "energy_above_hull_meV_per_atom": 41, "magnetic_order": "ferromagnetic"}, "notes_on_the_results": {"notes": ["The anisotropy is not settled, since the spins' response to spin–orbit coupling comes out unstable. An unstable response may be the method's fault, or the calculated collinear order may be no minimum.", "The remaining notes are on the crystal's structure and ground state.", "Another structure of this formula, one from the Materials Project in space group Amm2, lies 8 meV per atom below the crystal.", "The gap depends on the magnetic order: on the k-points of the final runs in r²SCAN+U, an order with opposed spins at +12.4 meV per Mn has a gap about 0.4 eV wider than the given order's."]}, "run_times": {"this_calculation": ["r²SCAN single point with force-theorem magnetic anisotropy, stopped by an error, 3 runs (12 atoms, 180 k-points, spin-polarised): 17 to 35 s each on 16 vCPUs, summing to 70 s."]}}